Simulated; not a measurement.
{"formula": "Dy3Ni6Al2", "space_group": "Im-3m", "property": "optical response and colour of a metal", "method": {"name": "r²SCAN", "program": "our DFT code", "known_error": "In our tests on 21 metals, its reflectance near 633 nm missed the measured one by 4 percentage points in the median, but by 19 to 28 in copper, TiN and AuAl₂, and in an earlier test by 38 in VN."}, "notes": ["The spectrum is that of independent particles, without local fields or spin–orbit coupling. The free electrons' damping isn't calculated, but taken as 0.1 eV. The transitions between bands are smeared by 0.1 eV, and their lifetimes, which would smooth peaks and dips, are left out.", "A reflectance is a flat surface's at normal incidence, and the colour is that of its mirror reflection in daylight. They and ε are means over polarisations. The film is free-standing and has that mean ε, and the sunlight is AM1.5G. The sphere is far smaller than the wavelength, and a value for a range is a mean over photon energy.", "The 4f electrons of Dy are held in the core, so every transition from or to them is missing.", "The lowest plasmon is taken as the first energy at which ε₁ rises through zero with an ε₂ under 2, or under 5 if that zero is sharp. The strongest peak of energy loss can lie far higher. Over 8 eV ε₁ often grazes zero, so the plasmon can be many eV wide, and another zero could have counted. Its energy hasn't been tested against measurement.", "The remaining notes are on the crystal's structure and ground state.", "Dy is calculated as trivalent, with its 4f electrons held in the core, so their moment and levels are left out. Its PAW file is pslibrary's, regenerated with an added f projector that was set by agreement with VASP."], "structure": {"cell": {"a": 8.849}, "sites": [["Dy", "12e", 0.2942, 0, 0], ["Ni", "24h", 0, 0.334, 0.334], ["Al", "8c", 0.25, 0.25, 0.25]], "relaxed_in": "r²SCAN", "starting_structure": "a measured one from the Crystallography Open Database"}, "values": {"unscreened_plasma_energy_of_free_electrons_eV": 2.31, "lowest_plasmon_eV": 14.44, "interband_onset_eV": null, "reflectance_percent": {"450 nm": 52, "550 nm": 65, "633 nm": 70, "650 nm": 68}, "permittivity_at_633_nm": {"ε1": -15, "ε2": 33}, "interband_ε2": {"0.5 eV": 94, "0.75 eV": 63, "1 eV": 35, "1.25 eV": 26, "1.5 eV": 26, "2 eV": 29, "3 eV": 10, "5 eV": 6.2}, "plasmonic_quality_−ε1/ε2_at_633_nm": 0.44, "colour_CIELAB": {"L*": 85, "a*": -1, "b*": 12, "C*": 12}, "sunlight_absorbed_by_an_opaque_piece_percent": 39, "daylight_through_a_10_nm_film_percent": 22, "absorption_of_a_small_sphere_in_water_um2_per_um3": {"400 to 700 nm": 18, "700 to 1350 nm": 4.6}, "mean_interband_ε2_from_800_to_2500_nm": 45}, "ground_state": {"method": "r²SCAN", "program": "our DFT code", "energy_above_hull_meV_per_atom": 0, "magnetic_order_without_4f_moments": "none"}, "notes_on_the_results": {"notes": ["The mean ε₁ first rises through zero at 0.28 eV, but with an ε₂ of 114 that is too damped to count as a plasmon. The lowest zero that is sharp, or has little loss, is the plasmon at 14.44 eV.", "Up to 8 eV, the mean ε₂ of the transitions between bands has a local peak of 41 at 1.8 eV. It is already over 1 at 0.3 eV, the lowest energy that is looked at, so no onset is given. A clear window, in which it stays under 1 just above the plasmon, is looked for only where the plasmon lies under 5 eV.", "The absorption of a small sphere of it in water has no strong, clear peak between 0.5 and 5 eV, but rises to 83 μm² per μm³ by 5 eV. The sphere's plasmon needs ε₁ near −3.5 and a small ε₂."]}, "run_times": {"this_property": ["Our DFT code, r²SCAN single point with independent-particle optics (22 atoms, 6×6×6 k-mesh, 342 bands, k·p interpolation between the k-points): 4.1 min on 4 vCPUs (AMD EPYC)."]}}